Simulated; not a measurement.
{"formula": "C7H3N2NaO6", "space_group": "P3_121", "property": "Bader charges", "method": {"name": "r²SCAN+rVV10, with Bader's analysis of the density", "program": "our DFT code", "known_error": "In our tests on over 100 crystals, our DFT code's and VASP's mean charges of an element differed by 0.01 e in the median, and by about 0.3 e at most, in perchlorates, where our DFT code's match a calculation with all the electrons."}, "notes": ["Sites are numbered by element in the order of the structure's list, and are given only where an element's atoms differ by 0.05 e or more.", "A Bader charge is not an oxidation state: in a salt it's usually smaller, and in an alloy it also counts how the atoms share the space.", "Our own script averages the atoms' charges, and gives any maximum of the density on a bond between two like atoms of a non-metal or metalloid to those atoms.", "The remaining notes are on the crystal's structure and ground state.", "The gap in r²SCAN+rVV10 is typically 20 to 30% too narrow, by our tests."], "values": {"mean_charges_e": {"Na": 0.9, "C": 0.35, "O": -0.77, "N": 0.38, "H": 0.15}, "charges_of_unlike_sites_e": {"C1": 1.8, "C2": 0.06, "C3": 0.05, "C4": 0.24, "C5": 0.04, "O1": -1.31, "O2": -0.52, "O3": -0.47, "H1": 0.19, "H2": 0.13}, "mean_basin_volumes_Å3": {"Na": 8.2, "C": 9.5, "O": 16.5, "N": 7.2, "H": 4.9}}, "structure": {"cell": {"a": 10.642, "c": 6.269}, "sites": [["Na", "3a", 0.1285, 0, "1/3"], ["C", "3b", 0.2, 0, "5/6"], ["C", "3b", 0.3421, 0, "5/6"], ["C", "3b", 0.6066, 0, "5/6"], ["C", "6c", 0.0723, 0.574, 0.3212], ["C", "6c", 0.0732, 0.4443, 0.325], ["O", "6c", 0.0667, 0.1801, 0.316], ["O", "6c", 0.1664, 0.8034, 0.4636], ["O", "6c", 0.1914, 0.6442, 0.6445], ["N", "6c", 0.1491, 0.6813, 0.4882], ["H", "3b", 0.708, 0, "5/6"], ["H", "6c", 0.1307, 0.4228, 0.4488]], "relaxed_in": "r²SCAN+rVV10", "starting_structure": "a measured one from the Crystallography Open Database"}, "ground_state": {"method": "r²SCAN+rVV10", "program": "our DFT code", "energy_above_hull_meV_per_atom": 509, "magnetic_order": "none"}, "run_times": {"this_property": ["Our DFT code, r²SCAN+rVV10 single point with Bader charges (57 atoms, 72 k-points): 37 s on 16 vCPUs (AMD EPYC)."]}}